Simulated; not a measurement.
{"formula": "MnCoSn", "space_group": "Pmmn", "property": "Bader charges", "method": {"name": "r²SCAN, with Bader's analysis of the density", "program": "our DFT code", "known_error": "In our tests on over 100 crystals, our DFT code's and VASP's mean charges of an element differed by 0.01 e in the median, and by about 0.3 e at most, in perchlorates, where our DFT code's match a calculation with all the electrons."}, "notes": ["A Bader charge is not an oxidation state: in a salt it's usually smaller, and in an alloy it also counts how the atoms share the space.", "Our own script averages the atoms' charges, and gives any maximum of the density on a bond between two like atoms of a non-metal or metalloid to those atoms.", "Electrons between the atoms, as in an electride, count as an atom's unless the density has a maximum there.", "The values leave out spin–orbit coupling.", "The remaining notes are on the crystal's structure and ground state.", "r²SCAN puts the magnetic metals Cr, Fe and Co too low in energy beside many of their compounds, so one that has been made can seem unstable, most of all where that element is among its competing phases. r²SCAN puts grey tin, the reference for Sn, about 0.1 eV per atom too far below white tin, the metal (against the real difference in Mehl et al., arXiv:2010.07168). So a metal's formation energy can be about 0.1 eV too high for each Sn atom, as our fit to measured intermetallics also finds, with a wide scatter. That changes its energy above the hull only where elemental Sn is a competing phase.", "r²SCAN can give a metal moments that are too large, or that the real one lacks, and can choose the wrong order.", "r²SCAN's large moments on Mn made several metals' volumes over 5% too large in our tests."], "caution": "The crystal's structure or ground state is in some doubt; see the notes after the results.", "values": {"mean_charges_e": {"Mn": 0.51, "Co": -0.47, "Sn": -0.03}, "mean_basin_volumes_Å3": {"Mn": 12.3, "Co": 14.1, "Sn": 20.1}}, "structure": {"origin_choice": 2, "cell": {"a": 4.111, "b": 5.39, "c": 8.387}, "sites": [["Mn", "4e", 0.25, 0.0003, 0.2479], ["Co", "2a", 0.25, 0.25, 0.6508], ["Co", "2b", 0.25, 0.75, 0.8474], ["Sn", "2a", 0.25, 0.25, 0.9502], ["Sn", "2b", 0.25, 0.75, 0.5488]], "relaxed_in": "r²SCAN", "starting_structure": "a calculated one from the Open Quantum Materials Database"}, "ground_state": {"method": "r²SCAN", "program": "our DFT code", "energy_above_hull_meV_per_atom": 118, "magnetic_order": "antiferromagnetic"}, "notes_on_the_results": {"notes": ["The remaining notes are on the crystal's structure and ground state.", "The crystal's structure is within 0.1 Å of space group Cmcm.", "The crystal's relaxation began in space group P6_3/mmc with 6 atoms in the primitive cell, and didn't keep that symmetry.", "Against the structure on which the magnetic orders were first compared, the lowest one's relaxation strains the crystal by up to 10.5% and shifts atoms by up to 0.52 Å."]}, "run_times": {"this_property": ["Our DFT code, r²SCAN single point with Bader charges (24 atoms, 252 k-points, spin-polarised): 2.8 min on 16 vCPUs (AMD EPYC)."]}}